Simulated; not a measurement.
{"formula": "C13H15F3N2OS", "space_group": "P2_1", "property": "orbital make-up of the electronic states", "method": {"name": "r²SCAN+rVV10, with Löwdin's projections of the states", "program": "our DFT code", "known_error": "In our tests on 61 crystals, our DFT code and VASP agreed within 0.05 eV on a centre and 1 point on a share nine times in ten, but another choice of orbitals often changes a share by 10 to 60% of itself, and typically moves a centre by 0.1 eV, or by 0.3 for an early metal's d and 0.7 for a metal's p."}, "notes": ["Our DFT code projects the states on free atoms' orbitals, made orthogonal by Löwdin's method, and our own script averages over energy, so counts and shares are approximate.", "A shell's centre is the mean energy of the middle 80% of its filled states, over all its element's atoms, and its marks are the means around their 10% and 90% points. Its count includes its share of the bonds, so a formally empty shell has one too.", "What a shell has below the lowest energy that is counted, as in the 2s bands of N, O and F, is left out, so its count can be short.", "Energies are from the valence-band top, and states are counted down to −12 eV. A shell may have gaps between its marks, so its centre is a mean and needn't be a level. Weight in a distant band can pull a mark far out, and the centre too.", "The shares of the highest filled and the lowest empty state are means over any states that are degenerate with them. Those within 0.3 eV can differ, since a flatter band nearby can outweigh that state.", "The rest of the states lies in shells that aren't named, such as most elements' outer s, or in no orbital, as between the atoms.", "The remaining notes are on the crystal's structure and ground state.", "In a crystal of molecules, the gap in r²SCAN+rVV10 was typically 35 to 45% narrower than by G₀W₀ in our tests."], "structure": {"cell": {"a": 9.133, "b": 7.669, "c": 10.153, "beta": 90.95}, "sites": [["C", "2a", 0.0081, 0, 0.2986], ["C", "2a", 0.1587, 0.9512, 0.2631], ["C", "2a", 0.1852, 0.768, 0.3262], ["C", "2a", 0.1914, 0.8934, 0.8247], ["C", "2a", 0.227, 0.215, 0.4041], ["C", "2a", 0.2695, 0.08, 0.3215], ["C", "2a", 0.2818, 0.0356, 0.891], ["C", "2a", 0.2966, 0.1938, 0.8011], ["C", "2a", 0.3316, 0.3296, 0.4552], ["C", "2a", 0.4169, 0.0589, 0.2916], ["C", "2a", 0.4315, 0.973, 0.9393], ["C", "2a", 0.4782, 0.3086, 0.425], ["C", "2a", 0.4791, 0.6721, 0.6562], ["H", "2a", 0.0758, 0.9296, 0.8193], ["H", "2a", 0.0999, 0.846, 0.0796], ["H", "2a", 0.1127, 0.2329, 0.4282], ["H", "2a", 0.2009, 0.7688, 0.8758], ["H", "2a", 0.1912, 0.2323, 0.7591], ["H", "2a", 0.2288, 0.8757, 0.7241], ["H", "2a", 0.2971, 0.4346, 0.5188], ["H", "2a", 0.3433, 0.306, 0.8534], ["H", "2a", 0.3691, 0.1604, 0.7203], ["H", "2a", 0.3649, 0.6526, 0.6789], ["H", "2a", 0.4215, 0.8586, 1.0022], ["H", "2a", 0.4503, 0.9542, 0.2275], ["H", "2a", 0.4409, 0.8985, 0.535], ["H", "2a", 0.4899, 0.0747, 0.9943], ["H", "2a", 0.4974, 0.9381, 0.8544], ["O", "2a", 0.0327, 0.1689, 0.9849], ["N", "2a", 0.1112, 0.5355, 0.6778], ["N", "2a", 0.1742, 0.9323, 0.1208], ["S", "2a", 0.1821, 0.1228, 0.0347], ["F", "2a", 0.0827, 0.6539, 0.2866], ["F", "2a", 0.1791, 0.7798, 0.4578], ["F", "2a", 0.3153, 0.703, 0.2948]], "relaxed_in": "r²SCAN+rVV10", "starting_structure": "a measured one from the Crystallography Open Database"}, "values": {"filled_shells": {"C 2p": {"electrons_per_atom": 2.7, "centre_eV": -4.78, "lower_mark_eV": -9.4, "upper_mark_eV": -1.6}, "H 1s": {"electrons_per_atom": 0.6, "centre_eV": -4.87, "lower_mark_eV": -8.8, "upper_mark_eV": -2.8}, "O 2p": {"electrons_per_atom": 4.8, "centre_eV": -2.78, "lower_mark_eV": -6.4, "upper_mark_eV": -0.1}, "N 2p": {"electrons_per_atom": 3.6, "centre_eV": -4.12, "lower_mark_eV": -8.6, "upper_mark_eV": -1.4}, "S 3p": {"electrons_per_atom": 2.7, "centre_eV": -4.64, "lower_mark_eV": -8.4, "upper_mark_eV": -0.3}, "F 2p": {"electrons_per_atom": 5.0, "centre_eV": -6.37, "lower_mark_eV": -9.9, "upper_mark_eV": -4.7}}, "shares_within_0.3_eV_of_the_valence_band_top_percent": {"O 2p": 42, "S 3p": 20, "C 2p": 19, "N 2p": 6, "H 1s": 4, "the rest": 8}, "shares_within_0.3_eV_of_the_conduction_band_bottom_percent": {"C 2p": 77, "N 2p": 8, "S 3p": 3, "F 2p": 1, "H 1s": 1, "O 2p": 1, "the rest": 10}, "shares_of_the_highest_filled_state_percent": {"O 2p": 44, "S 3p": 19, "C 2p": 18, "N 2p": 6, "H 1s": 4, "the rest": 8}, "shares_of_the_lowest_empty_state_percent": {"C 2p": 76, "N 2p": 8, "S 3p": 3, "F 2p": 1, "H 1s": 1, "O 2p": 1, "the rest": 10}}, "ground_state": {"method": "r²SCAN+rVV10", "program": "our DFT code", "energy_above_hull_meV_per_atom": 291, "magnetic_order": "none"}, "notes_on_the_results": {"notes": ["The remaining notes are on the crystal's structure and ground state.", "Its volume ends 7% smaller than in the measured structure from which it began. The calculation leaves out thermal and zero-point expansion."]}, "run_times": {"this_property": ["Our DFT code, r²SCAN+rVV10 single point with density of states (70 atoms, 36 k-points, 288-point k-mesh for the density of states): 4.3 min on 16 vCPUs (AMD EPYC)."]}}